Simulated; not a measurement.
{"formula": "YIrGa2", "space_group": "Cmcm", "property": "relaxed structure and formation energy", "method": {"name": "r²SCAN", "program": "dft", "known_error": "On alloys and other crystals with few anions or none in our tests, it missed measured formation enthalpies by 0.05 eV per atom and volumes by 1.5% on average. Its competing phases and elements may have used any of our builds. Put on one zero, their energies agreed within 0.13 meV per atom in nine of ten, but about one magnetic run in fifty ended in another state."}, "notes": ["A learned potential took the relaxation's first steps, and DFT finished it. No distortion of lower symmetry was looked for, except any that an order of spins or orbitals brings, so the crystal may be unstable against one.", "The values with spin–orbit coupling rest on a further run, with no atom moved. All the others leave it out.", "The hull is built from a list of measured and predicted phases of these elements, in the same method. Most of those were relaxed by a learned potential and then loosely by DFT, which in a few left the potential's cell as it was.", "In our tests the cohesive energies of 22 transition metals missed by 0.4 eV per atom on average, and a compound carries its elements' errors in proportion.", "The states at the Fermi level are averaged over about 0.1 eV.", "The formation energy is relative to hcp Y (ferromagnetic in r²SCAN, unlike the real metal; the moments lower that metal by about 40 meV per Y atom), fcc Ir and α-Ga.", "Our list of phases has no other structure of this formula, so none was compared."], "structure": {"cell": {"a": 4.276, "b": 10.165, "c": 6.725}, "sites": [["Y", "4c", 0, 0.0799, 0.25], ["Ir", "4c", 0, 0.7947, 0.25], ["Ga", "8f", 0, 0.3613, 0.0547]], "relaxed_in": "r²SCAN", "before_relaxation": {"source": "a calculated one from the Open Quantum Materials Database", "space_group": "Cmcm", "cell": {"a": 4.298, "b": 10.183, "c": 6.782}, "sites": [["Y", "4c", 0, 0.0799, 0.25], ["Ir", "4c", 0, 0.7933, 0.25], ["Ga", "8f", 0, 0.3631, 0.0542]]}}, "values": {"formation_energy_eV_per_atom": -0.833, "energy_above_hull_meV_per_atom": 18, "cohesive_energy_eV_per_atom": 5.06, "band_gap_eV": 0.0, "states_at_fermi_level_per_eV_per_atom": 0.6, "unenhanced_sommerfeld_coefficient_mJ_per_K2_per_mol_of_atoms": 1.41, "density_g_per_cm3": 9.56, "volume_Å3_per_atom": 18.27, "magnetic_order": "none", "formation_energy_with_spin_orbit_eV_per_atom": -0.831, "band_gap_with_spin_orbit_eV": 0.0, "states_at_fermi_level_with_spin_orbit_per_eV_per_atom": 0.57, "dimensions_of_bonding": 3, "is_polar": false, "nearest_neighbours_Å": {"Ir–Ga": 2.59, "Y–Ir": 2.9}, "neighbours": {"Y": "3 Ir (1 at 2.90 and 2 at 3.06 Å), 10 Ga (4 at 3.02, 2 at 3.15 and 4 at 3.35 Å) and 2 Y at 3.73 Å [2 more Ir at 3.60 Å]", "Ir": "6 Ga (2 at 2.59 and 4 at 2.60 Å) and 3 Y (1 at 2.90 and 2 at 3.06 Å)", "Ga": "3 Ir (1 at 2.59 and 2 at 2.60 Å), 4 Ga (1 at 2.63, 1 at 2.91 and 2 at 3.20 Å) and 5 Y (2 at 3.02, 1 at 3.15 and 2 at 3.35 Å)"}, "lowest_mixture_of_other_formulas": [{"formula": "Y2Ir3Ga5", "space_group": "Ibam", "share_of_atoms": 0.625, "formation_energy_eV_per_atom": -0.843, "structure_is_from": "Alexandria"}, {"formula": "Y3IrGa5", "space_group": "P-62m", "share_of_atoms": 0.25, "formation_energy_eV_per_atom": -0.837, "structure_is_by_analogy": true}, {"formula": "Y6Ir5Ga7", "space_group": "P6_3/mcm", "share_of_atoms": 0.125, "formation_energy_eV_per_atom": -0.924, "structure_is_by_analogy": true}], "energy_above_that_mixture_meV_per_atom": 18}, "notes_on_the_results": {"notes": ["The relaxed crystal is itself among the listed phases, one from Alexandria.", "No lower state came from starting with parallel or opposed spins."]}, "run_times": {"relaxation_and_ground_state": ["The learned potential PET-MAD, first guess at the structure, which DFT may not use (8 atoms): 18 s on 4 vCPUs (AMD EPYC).", "r²SCAN single point, 8 runs (8 atoms): from 7 s (240 k-points, light settings) to 17 s (240 k-points, spin-polarised, light settings) on 4 vCPUs (AMD EPYC), summing to 98 s.", "r²SCAN single point, 4 runs (16 atoms, spin-polarised, light settings): from 10 s (120 k-points) to 20 s (160 k-points) on 16 vCPUs (AMD EPYC), summing to 59 s.", "r²SCAN relaxation, 2 runs (8 atoms): 12 s (600 k-points, 5 steps) and 13 s (300 k-points, 7 steps) on 16 vCPUs (AMD EPYC).", "r²SCAN single point with band energies (8 atoms, 288 k-points, bands at 262 k-points): 8 s on 16 vCPUs (AMD EPYC).", "r²SCAN single point with density of states (8 atoms, 144 k-points, 1,152-point k-mesh for the density of states): 16 s on 4 vCPUs (AMD EPYC).", "r²SCAN+SOC single point with density of states (8 atoms, 144 k-points, 1,152-point k-mesh for the density of states): 24 s on 16 vCPUs (AMD EPYC).", "Together these used 40 vCPU-minutes."]}}